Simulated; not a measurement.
{"formula": "NiZnAl4", "space_group": "I4_1/amd", "property": "optical response and colour of a metal", "method": {"name": "r²SCAN", "program": "dft", "known_error": "In our tests on 21 metals, its reflectance near 633 nm missed the measured one by 4 percentage points in the median, but by 19 to 28 in copper, TiN and AuAl₂, and in an earlier test by 38 in VN."}, "notes": ["The spectrum is that of independent particles, without local fields or spin–orbit coupling. The free electrons' damping isn't calculated, but taken as 0.1 eV. The transitions between bands are smeared by 0.1 eV, and their lifetimes, which would smooth peaks and dips, are left out.", "A reflectance is a flat surface's at normal incidence, and the colour is that of its mirror reflection in daylight. They and ε are means over polarisations. The film is free-standing and has that mean ε, and the sunlight is AM1.5G. The sphere is far smaller than the wavelength, and a value for a range is a mean over photon energy. The dip is the lowest clear local minimum from 390 to 750 nm, and its place is only rough.", "The lowest plasmon is taken as the first energy at which ε₁ rises through zero with an ε₂ under 2, or under 5 if that zero is sharp. The strongest peak of energy loss can lie far higher. Over 8 eV ε₁ often grazes zero, so the plasmon can be many eV wide, and another zero could have counted. Its energy hasn't been tested against measurement."], "structure": {"origin_choice": 2, "cell": {"a": 5.809, "c": 11.38}, "sites": [["Ni", "4a", 0, 0.75, 0.125], ["Zn", "4b", 0, 0.25, 0.375], ["Al", "16f", 0.2317, 0, 0]], "relaxed_in": "r²SCAN", "starting_structure": "a calculated one from the Alexandria database"}, "values": {"unscreened_plasma_energy_of_free_electrons_eV": 7.02, "least_unscreened_plasma_energy_over_polarisations_eV": 6.91, "polarisation_of_plasmon_and_onset": "none, as they are those of the mean ε", "lowest_plasmon_eV": 16.06, "interband_onset_eV": null, "reflectance_percent": {"450 nm": 63, "550 nm": 40, "633 nm": 29, "650 nm": 29}, "permittivity_at_633_nm": {"ε1": 3.9, "ε2": 6.6}, "dip_in_reflectance": {"wavelength_nm": 640, "reflectance_percent": 28}, "interband_ε2": {"0.5 eV": 48, "0.75 eV": 20, "1 eV": 8.0, "1.25 eV": 4.5, "1.5 eV": 3.4, "2 eV": 6.4, "3 eV": 29, "5 eV": 6.6}, "colour_CIELAB": {"L*": 70, "a*": -3, "b*": -22, "C*": 23}, "sunlight_absorbed_by_an_opaque_piece_percent": 33, "daylight_through_a_10_nm_film_percent": 34, "width_of_hyperbolic_range_eV": 0.0, "absorption_of_a_small_sphere_in_water_um2_per_um3": {"400 to 700 nm": 10, "700 to 1350 nm": 8.6}, "mean_interband_ε2_from_800_to_2500_nm": 13}, "ground_state": {"method": "r²SCAN", "program": "dft", "energy_above_hull_meV_per_atom": 9, "magnetic_order": "none"}, "notes_on_the_results": {"notes": ["The free electrons' plasma energy is 7.02 eV (6.9 across c and 7.2 along c). The mean ε₁ first rises through zero at 1.83 eV, but with an ε₂ of 5.7 that is too damped to count as a plasmon. The lowest zero that is sharp, or has little loss, is the plasmon at 16.06 eV.", "Up to 8 eV, the mean ε₂ of the transitions between bands has a local peak of 37 at 2.7 eV. It is already over 1 at 0.3 eV, the lowest energy that is looked at, so no onset is given. A clear window, in which it stays under 1 just above the plasmon, is looked for only where the plasmon lies under 5 eV.", "Between 0.5 and 5 eV, a small sphere of it in water absorbs with its most prominent peak at 1.72 eV, where its cross-section for each volume is 36 μm² per μm³ and ε is −4.2 + 4.6i for the polarisation that absorbs most. By 5 eV that cross-section has risen further, to 69. The sphere's plasmon needs ε₁ near −3.5 and a small ε₂."]}, "run_times": {"this_property": ["r²SCAN single point with independent-particle optics (12 atoms, 392 k-points, 68 empty bands): 20 min on 4 vCPUs (Intel Xeon Platinum 8488C)."]}}